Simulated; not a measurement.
{"formula": "CaCoPtGe2", "space_group": "I-4m2", "property": "plasma frequency and Fermi velocity", "method": {"name": "r²SCAN", "program": "The DFT code and BoltzTraP2 26.3.1", "known_error": "In our tests on 28 metals, its plasma frequencies missed the measured ones by 13% in the median and were mostly too high, most of all in the magnets Fe and FeSn, at 1.7 and 2.6 times the measured."}, "notes": ["BoltzTraP2 interpolated the bands from 558 irreducible k-points. The sums over the Fermi surface are at 300 K, without spin–orbit coupling. The plasma frequency is Drude's, unscreened. All electrons are taken to have one mean free path λ, which isn't calculated. Correlations that make electrons heavier are left out.", "These are the figures of the magnetic order that is given, and can change much with that order.", "The remaining notes are on the crystal's structure and ground state.", "r²SCAN puts the magnetic metals Cr, Fe and Co too low in energy beside many of their compounds, so one that has been made can seem unstable, most of all where that element is among its competing phases.", "r²SCAN can give a metal moments that are too large, or that the real one lacks, and can choose the wrong order."], "values": {"plasma_frequency_eV": 3.35, "rms_fermi_velocity_1e5_m_per_s": 4.76, "resistivity_times_mean_free_path_1e-16_ohm_m2": 22.0, "lowest_plasma_frequency_eV": 3.24, "highest_plasma_frequency_eV": 3.56, "resistivity_times_mean_free_path_along_best_axis_1e-16_ohm_m2": 21.1, "resistivity_times_mean_free_path_along_worst_axis_1e-16_ohm_m2": 22.4}, "structure": {"cell": {"a": 4.152, "c": 10.251}, "sites": [["Ca", "2a", 0, 0, 0], ["Co", "2c", 0, 0.5, 0.25], ["Pt", "2d", 0, 0.5, 0.75], ["Ge", "4e", 0, 0, 0.3742]], "relaxed_in": "r²SCAN", "starting_structure": "a calculated one from the Alexandria database"}, "ground_state": {"method": "r²SCAN", "program": "dft", "energy_above_hull_meV_per_atom": 7, "magnetic_order": "antiferromagnetic"}, "notes_on_the_results": {"notes": ["The plasma frequency is 3.24 eV in the ab plane and 3.56 along c, with a root mean square of 3.35. On their own k-mesh, these sums have 0.34 states per eV and atom at the Fermi level.", "The resistivity times λ is 22.4 × 10⁻¹⁶ Ω m² in the ab plane and 21.1 along c, with a harmonic mean of 22.0."]}, "run_times": {"this_property": ["r²SCAN single point with band energies, 5 runs (10 atoms, 560 k-points, spin-polarised): from 33 s (bands at 84 k-points) to 1.8 min (bands at 558 k-points) on 16 vCPUs (AMD EPYC), summing to 5.2 min.", "BoltzTraP2, band interpolation and Boltzmann transport, 3 runs (10 atoms, 10 bands): from 5 s (84 irreducible k-points) to 6 s (558 irreducible k-points) on 4 vCPUs (AMD EPYC), summing to 17 s.", "Together these used 85 vCPU-minutes."]}}